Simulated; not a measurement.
{"formula": "MgMn4O4F6", "space_group": "P1", "property": "relaxed structure and formation energy", "method": {"name": "r²SCAN+U (U = 1.7 eV on Mn)", "program": "dft", "known_error": "On oxides and halides with a U in our tests, it missed measured formation enthalpies by 0.03 eV per atom and volumes by 1% on average. Its competing phases and elements may have used any of our builds. Put on one zero, their energies agreed within 0.13 meV per atom in nine of ten, but about one magnetic run in fifty ended in another state."}, "notes": ["A learned potential took the relaxation's first steps, and DFT finished it. No distortion of lower symmetry was looked for, except any that an order of spins or orbitals brings, so the crystal may be unstable against one.", "The hull is built from a list of measured and predicted phases of these elements, in the same method. Most of those were relaxed by a learned potential and then loosely by DFT, which in a few left the potential's cell as it was.", "The energies of the metals with a U, and of O₂, F₂ and Cl₂, each have a shift that is fitted to measured formation enthalpies.", "In our tests on fluorides of Cr and Co, the method favoured the metal's higher valence by about 0.2 eV per metal atom, which bears on the energy above the hull.", "A label such as Mn1 counts that element's sites, in the structure's order.", "The formation energy is relative to hcp Mg, Mn's fitted energy, O₂'s fitted energy and F₂'s fitted energy.", "The relaxed crystal is itself among the listed phases, one from the Materials Project.", "In our tests on five chlorides and bromides, the gap in r²SCAN with a U was up to 1.5 eV too narrow. We have tested no fluoride, whose gap may be several eV too narrow.", "r²SCAN+U can choose the wrong magnetic order, or give one to a crystal that really has none."], "caution": "Some of these results are doubtful; see the notes after them.", "structure": {"cell": {"a": 4.977, "b": 5.905, "c": 6.784, "alpha": 72.93, "beta": 89.76, "gamma": 65.77}, "sites": [["Mg", "1a", 0, 0, 0], ["Mn", "1a", 0.2578, 0.4744, 0.9819], ["Mn", "1a", 0.3041, 0.4803, 0.4841], ["Mn", "1a", 0.6622, 0.6992, 0.2426], ["Mn", "1a", 0.6842, 0.7319, 0.7242], ["O", "1a", 0.0923, 0.5078, 0.7215], ["O", "1a", 0.4051, 0.5473, 0.2059], ["O", "1a", 0.5215, 0.6772, 0.5013], ["O", "1a", 0.8516, 0.7154, 0.9873], ["F", "1a", 0.0512, 0.3588, 0.3924], ["F", "1a", 0.2827, 0.8577, 0.8132], ["F", "1a", 0.2929, 0.0941, 0.0959], ["F", "1a", 0.622, 0.1072, 0.6168], ["F", "1a", 0.6622, 0.3347, 0.9146], ["F", "1a", 0.8779, 0.8903, 0.2832]], "relaxed_in": "r²SCAN+U (U = 1.7 eV on Mn)", "before_relaxation": {"source": "a calculated one from the Materials Project", "space_group": "P1", "cell": {"a": 5.092, "b": 5.977, "c": 6.92, "alpha": 73.38, "beta": 89.65, "gamma": 65.32}, "sites": [["Mg", "1a", 0, 0, 0], ["Mn", "1a", 0.2534, 0.481, 0.9668], ["Mn", "1a", 0.2924, 0.4881, 0.4711], ["Mn", "1a", 0.6567, 0.7047, 0.2294], ["Mn", "1a", 0.6728, 0.7377, 0.7117], ["O", "1a", 0.0824, 0.5082, 0.7096], ["O", "1a", 0.3854, 0.565, 0.1897], ["O", "1a", 0.5019, 0.6935, 0.4846], ["O", "1a", 0.8422, 0.7269, 0.9744], ["F", "1a", 0.0361, 0.3699, 0.3769], ["F", "1a", 0.2725, 0.8605, 0.8043], ["F", "1a", 0.2862, 0.1024, 0.0855], ["F", "1a", 0.6056, 0.1151, 0.5974], ["F", "1a", 0.6607, 0.3373, 0.9014], ["F", "1a", 0.8704, 0.8961, 0.2763]]}}, "values": {"formation_energy_eV_per_atom": -2.61, "energy_above_hull_meV_per_atom": 75, "band_gap_eV": 1.87, "gap_is_direct": false, "least_direct_gap_eV": 1.95, "density_g_per_cm3": 4.07, "volume_Å3_per_atom": 11.48, "magnetic_order": "ferrimagnetic", "kind_of_order_is_decided_in_this_method": true, "net_moment_μB_per_formula_unit": 0.0, "dimensions_of_bonding": 3, "is_polar": true, "nearest_neighbours_Å": {"Mn–F": 1.87, "Mn–O": 1.87, "Mg–F": 1.92}, "neighbours": {"Mg": "4 F at 1.92 to 2.02 Å and 2 O at 2.12 and 2.56 Å [MgF₄O₂ octahedron, uneven bonds, angles 70 to 125°]", "Mn1 and Mn3": "3 O at 1.87 to 1.96 Å and 3 F at 1.92 to 2.27 Å [MnO₃F₃ octahedron, uneven bonds, angles 78 to 108°]", "Mn2 and Mn4": "3 F (2 at 1.87 to 2.04 and 1 at 2.37 to 2.47 Å) and 3 O at 1.89 to 1.93 Å", "O1 and O3": "3 Mn at 1.87 to 1.93 Å", "O2": "3 Mn (1 at 1.89 and 2 at 1.92 Å) and 1 Mg at 2.56 Å", "O4": "3 Mn (1 at 1.93, 1 at 1.94 and 1 at 1.96 Å) and 1 Mg at 2.12 Å", "F1": "2 Mn at 1.87 and 2.11 Å (105° apart)", "F2, F5 and F6": "1 Mg at 1.92 to 2.02 Å and 2 Mn (1 at 1.92 to 1.99 and 1 at 2.27 to 2.47 Å)", "F3": "1 Mg at 1.93 Å and 2 Mn at 2.08 and 2.22 Å", "F4": "2 Mn at 2.01 and 2.04 Å (143° apart)"}, "shortest_distances_of_other_pairs_Å": {"Mn–Mn": 2.86, "Mg–Mn": 2.87}, "lowest_mixture_of_other_formulas": [{"formula": "MnF2", "space_group": "P4_2/mnm", "share_of_atoms": 0.4, "formation_energy_eV_per_atom": -2.953, "structure_is_from": "the Materials Project"}, {"formula": "MnO2", "space_group": "P4_2/mnm", "share_of_atoms": 0.4, "formation_energy_eV_per_atom": -1.836, "structure_is_from": "the Materials Project"}, {"formula": "MgF2", "space_group": "P4_2/mnm", "share_of_atoms": 0.2, "formation_energy_eV_per_atom": -3.849, "structure_is_from": "the Materials Project"}], "energy_above_that_mixture_meV_per_atom": 75}, "notes_on_the_results": {"notes": ["Through its 2 O and 4 F, Mg shares a face with 1 Mn, edges with 3 Mn, and corners with 5 Mn. Through its 3 O and 3 F, each Mn shares a face with 0 to 1 Mg, edges with 0 to 2 Mg and 2 Mn, and corners with 0 to 3 Mg and 5 Mn (Mn–O/F–Mn 123 to 143°).", "Learned potentials relaxed some other structures of this formula and put them higher, and DFT didn't calculate them, so one may still be lower. Of those with another symmetry than this one, the nearest is in space group P-1, and is estimated to lie about 60 meV per atom higher.", "Its opposed Mn moments are equal, as in an antiferromagnet, and it counts as ferrimagnetic only because no symmetry relates their sites.", "Occupations of the d shells' natural orbitals, out of 1 for each spin, with U = 1.7 eV on Mn: Mn1, majority 1.00, 0.99 × 3, 0.44 and minority 0.24, 0.12, 0.09, 0.08, 0.05; Mn2, majority 0.99 × 3, 0.98, 0.42 and minority 0.24, 0.12, 0.08 × 2, 0.07; Mn3, majority 1.00, 0.99 × 2, 0.98, 0.43 and minority 0.24, 0.12, 0.08 × 2, 0.07; Mn4, majority 0.99 × 3, 0.98, 0.42 and minority 0.23, 0.12, 0.09, 0.07, 0.06.", "The electrons with a U may settle in several states, and this is the lowest that a search found in this cell.", "The band gap is indirect, from the zone-boundary point k = (0, 0.5, 0.5) to the zone-boundary point k = (0.5, 0, 0). Both edges of the gap belong to the spin of the negative moments. The least direct gap within one spin lies at the zone-boundary point k = (0.5, 0, 0). Here k is in the reciprocal axes of the conventional cell."]}, "run_times": {"relaxation_and_ground_state": ["The learned potential PET-OMat, first guess at the structure, which DFT may not use (15 atoms): 10 s on 4 vCPUs (AMD EPYC).", "r²SCAN+U single point, 45 runs (spin-polarised): from 13 s (15 atoms, 60 k-points) to 59 s (30 atoms, 140 k-points) on 16 vCPUs (AMD EPYC), summing to 17 min.", "r²SCAN+U single point, 2 runs (15 atoms, 48 k-points, spin-polarised, light settings): 19 to 22 s each on 4 vCPUs (AMD EPYC).", "r²SCAN+U search for the lowest filling of the orbitals, 2 runs (15 atoms, 18 k-points, spin-polarised, light settings): 19 to 75 s each on 4 vCPUs (AMD EPYC).", "r²SCAN+U relaxation, 3 runs (spin-polarised, 6 steps): from 22 s (15 atoms, 60 k-points) to 47 s (15 atoms, 120 k-points) on 16 vCPUs (AMD EPYC), summing to 1.7 min.", "r²SCAN+U single point with band energies, 2 runs (15 atoms, 280 k-points, spin-polarised): 41 s (bands at 68 k-points) and 49 s (bands at 200 k-points) on 16 vCPUs (AMD EPYC).", "Together these used 5.6 vCPU-hours."]}}